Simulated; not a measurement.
{"formula": "K2CaCuBr5", "space_group": "Cmc2_1", "property": "refractive index and optical absorption", "method": {"name": "r²SCAN+rVV10 by independent particles, moved to HSE06's gap, without excitons, local fields, phonons or spin–orbit coupling", "program": "dft", "known_error": "In our tests on 54 crystals with direct gaps over 1.2 eV, it missed the refractive index measured below the gap by 3% on average, while Abbe numbers were about a quarter too high, and absorption near the edge was often only half the measured."}, "notes": ["The onsets share the error of HSE06's gap. In our tests on 80 compounds of Cu or Ag, HSE06 missed the measured gap by 0.35 eV on average, and was usually too narrow.", "The remaining notes are on the crystal's structure and ground state.", "r²SCAN binds monovalent Cu in halides too weakly against divalent Cu and the metal, by 0.3 to 0.5 eV for each Cu atom in our tests against measurement. So it makes the real CuCl, CuBr and CuI unstable, and halides with less Cu too stable.", "r²SCAN+rVV10 puts Cu's and Ag's filled d levels too high, so such a compound's gap is typically 1 to 2 eV too narrow, and can close."], "structure": {"cell": {"a": 4.225, "b": 18.598, "c": 13.401}, "sites": [["K", "4a", 0, 0.1159, 0], ["K", "4a", 0, 0.1201, 0.3542], ["Ca", "4a", 0, 0.1947, 0.6664], ["Cu", "4a", 0, 0.4446, 0.2641], ["Br", "4a", 0, 0.0397, 0.6719], ["Br", "4a", 0, 0.2993, 0.0194], ["Br", "4a", 0, 0.3096, 0.3171], ["Br", "4a", 0, 0.3471, 0.6768], ["Br", "4a", 0, 0.5015, 0.4243]], "relaxed_in": "r²SCAN+rVV10", "starting_structure": "a calculated one from the Alexandria database"}, "values": {"refractive_index_at_long_wavelengths": 1.77, "electronic_permittivity": 3.13, "refractive_index_at_589_nm": 1.8, "refractive_index_at_589_nm_by_polarisation": {"along a": 1.82, "along b": 1.8, "along c": 1.79}, "birefringence_at_long_wavelengths": 0.024, "birefringence_at_589_nm": 0.03, "abbe_number": 32, "onset_of_direct_absorption_at_1_per_μm_eV": 3.91, "onset_above_band_gap_eV": 0.08, "onset_of_direct_absorption_at_10_per_μm_eV": 5.38, "direct_absorption_at_589_nm_per_μm": 0, "efficiency_of_an_ideal_solar_cell_0.5_μm_thick_by_direct_absorption_percent": 0.1}, "ground_state": {"method": "r²SCAN+rVV10", "program": "dft", "energy_above_hull_meV_per_atom": 6, "magnetic_order": "none"}, "notes_on_the_results": {"notes": ["Every transition is moved up by 1.20 eV, which makes the least direct gap 3.83 eV, as in HSE06. That is also its band gap.", "The transition across r²SCAN+rVV10's least direct gap, at Γ, is allowed: its Kane energy 2|p|²/m is 1.18 eV, as a mean over polarisations (2.5 along a, 0.00 along b and 1.0 along c). That is summed over the 2 transitions within about 0.03 eV of the lowest.", "Some polarisation reaches 1 per μm at 3.86 eV, and at 4.35 eV all of them do, a spread of 0.49 eV. By axis, it is first reached at 3.86 eV along a, 4.35 eV along b and 3.91 eV along c.", "Up to 11 eV, the mean ε₂, smoothed by 0.1 eV, has peaks of 0.41 at 4.7 eV, 1.1 at 5.5 eV and 5.4 at 9.2 eV."]}, "run_times": {"this_property": ["HSE06 single point with band energies (18 atoms, 20 k-points, bands at 3 k-points): 62 s on 16 vCPUs (AMD EPYC).", "r²SCAN+rVV10 single point with independent-particle optics (18 atoms, 40 k-points, 20-point k-mesh for the optics, 185 bands, k·p interpolation between the k-points): 3.5 min on 4 vCPUs (Intel Xeon).", "r²SCAN+rVV10 single point with independent-particle optics (18 atoms, 40 k-points, 1 k-point for the optics, 50 empty bands): 1.8 min on 4 vCPUs (Intel Xeon).", "Together these used 38 vCPU-minutes."]}}